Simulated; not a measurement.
{"formula": "Mn3Cr4CmO12", "space_group": "Im-3", "property": "lattice thermal conductivity", "of": {"temperature_K": 300}, "method": {"name": "the phonons' Boltzmann equation with three-phonon, four-phonon and isotope scattering but none by spins, and wave-like tunnelling between branches, on forces from r²SCAN+U", "program": "The DFT code, phono3py 4.13 and FourPhonon 1.3, with our own scripts for the force constants and the isotopes' scattering", "known_error": "In our test of r²SCAN near 300 K on 44 crystals that are bonded in three dimensions, it lay typically 13% above single crystals' measured values and 50% above polycrystals', and one in ten was off by a factor of 2. None of those was a metal or a magnet, or held hydrogen. Our tests used an earlier version of our scripts."}, "notes": ["The crystal is taken as perfectly ordered, and any mixing of its elements on one kind of site, as in a solid solution, would usually lower the conductivity, and greatly if their masses differ widely.", "The conductivity is a mean over directions, for the perfect lattice as it is at 0 K, whether or not that survives to this temperature.", "The force constants were fitted to the forces in 50 randomly displaced supercells, with Born charges found by perturbation theory with PBEsol+U, on the crystal as relaxed in that, with a U of 4 eV on Cm, 2.8 eV on Cr and 3.9 eV on Mn.", "The forces are those of the ferrimagnetic state that was calculated, at 0 K. Heat that the spins carry is left out, and so is their scattering of phonons. That scattering would lower the lattice's part, above all where the spins are disordered. In our test at 300 K, MnF₂, MnO and MnTe, and NiO and Fe₂O₃ with a U, came out at 0.7 to 1.4 times their measured conductivities, but Cr₂O₃ at 3.4 times.", "The strongest bonds set the cubic forces' share, which says little of a loosely held atom.", "The carriers' medians are weighted by the heat that each mode carries, and that of the free path needn't be the product of the other two. These medians follow whichever modes still carry the heat, so more scattering can raise them.", "Branches are counted from the lowest at each wavevector.", "The phonons' mesh has 343 wavevectors, and a listed mode's share of the heat is that of all its equivalent wavevectors together. The modes nearest Γ also stand for the longer waves that the mesh misses, so their shares, and those of the lowest frequencies, depend on the mesh.", "Tunnelling between branches is in the conductivity, and is left out of the shares of the heat and of the medians.", "The heat capacity and the diffusivity too are the vibrations' alone.", "Cm is taken as one isotope, and the defects that radioactive decay leaves in a real crystal, which lower its conductivity, are left out.", "Wavevectors q are in the reciprocal axes of the conventional cell.", "The vibrations are calculated without spin–orbit coupling, which can shift them with such heavy atoms.", "We haven't tested the vibrations of any compound of Np, Pu, Am or Cm against measurement.", "The remaining notes are on the crystal's structure and ground state.", "Nearly all the compounds of Cm from which the hull is built are copies of like elements' compounds, so a missing competing phase is likelier than usual.", "In our tests on oxides, the gap in r²SCAN with a U missed measured ones by 0.5 eV on average, and was about as often too wide as too narrow.", "r²SCAN+U can choose the wrong magnetic order, or give one to a crystal that really has none."], "values": {"conductivity_W_per_m_K": null, "isotopically_pure_conductivity_W_per_m_K": null, "conductivity_in_100_nm_grains_W_per_m_K": 3.4, "frequency_below_which_heat_is_carried_in_100_nm_grains_cm-1": {"50%": 131, "90%": 371}, "percent_of_heat_by_the_lowest_three_branches_in_100_nm_grains": 41, "lattice_thermal_diffusivity_mm2_per_s": null, "isochoric_heat_capacity_MJ_per_m3_K": 3.03, "heat_carriers": null, "frequency_below_which_heat_is_carried_cm-1": {"50%": 57, "90%": 311}, "percent_of_heat_by_frequency_cm-1": {"0 to 50": 48, "50 to 100": 18, "100 to 150": 10, "150 to 200": 5, "200 to 250": 4, "250 to 300": 4, "300 to 350": 4, "350 to 400": 4, "over 400": 3}, "percent_of_heat_by_branch": {"1": 39, "2": 16, "3": 11, "4": 1, "5": 2, "6": 1, "7 to 60": 30}, "modes_that_carry_the_most_heat": [{"branch": 1, "at": "q = (1/7, 1/7, 0)", "equivalent_wavevectors": 12, "frequency_cm-1": 35, "speed_km_per_s": 3.7, "lifetime_ps": 97, "percent_of_heat": 32.6}, {"branch": 3, "at": "q = (1/7, 1/7, 0)", "equivalent_wavevectors": 12, "frequency_cm-1": 63, "speed_km_per_s": 5.4, "lifetime_ps": 14, "percent_of_heat": 10.4}, {"branch": 2, "at": "q = (1/7, 1/7, 0)", "equivalent_wavevectors": 12, "frequency_cm-1": 38, "speed_km_per_s": 3.6, "lifetime_ps": 26, "percent_of_heat": 8.6}, {"branch": 1, "at": "q = (2/7, 0, 0)", "equivalent_wavevectors": 6, "frequency_cm-1": 48, "speed_km_per_s": 3.3, "lifetime_ps": 32, "percent_of_heat": 3.6}, {"branch": 2, "at": "q = (2/7, 0, 0)", "equivalent_wavevectors": 6, "frequency_cm-1": 48, "speed_km_per_s": 3.2, "lifetime_ps": 30, "percent_of_heat": 3.2}, {"branch": 2, "at": "q = (2/7, 1/7, 1/7)", "equivalent_wavevectors": 24, "frequency_cm-1": 58, "speed_km_per_s": 2.6, "lifetime_ps": 9.6, "percent_of_heat": 2.4}, {"branch": 1, "at": "q = (2/7, 1/7, 1/7)", "equivalent_wavevectors": 24, "frequency_cm-1": 57, "speed_km_per_s": 2.3, "lifetime_ps": 8.1, "percent_of_heat": 1.6}, {"branch": 9, "at": "q = (2/7, 1/7, 1/7)", "equivalent_wavevectors": 24, "frequency_cm-1": 144, "speed_km_per_s": 3.6, "lifetime_ps": 2.3, "percent_of_heat": 0.9}], "heat_capacity_weighted_anharmonic_linewidth_percent_of_frequency": 2.0, "cubic_forces_at_classical_thermal_displacements_percent_of_harmonic": 14, "four_phonon_percent_of_heat_carrying_phonons_scattering": null, "tunnelling_percent_of_conductivity": null}, "structure": {"cell": {"a": 7.4}, "sites": [["Mn", "6b", 0, 0.5, 0.5], ["Cr", "8c", 0.25, 0.25, 0.25], ["Cm", "2a", 0, 0, 0], ["O", "24g", 0, 0.1754, 0.3073]], "relaxed_in": "r²SCAN+U (U = 1.7 eV on Mn and 1 eV on Cr)", "starting_structure": "a guess, made by putting other elements into another crystal's structure, with its cell estimated from like compounds, by learned potentials and a fit to DFT's volumes"}, "ground_state": {"method": "r²SCAN+U", "program": "dft", "energy_above_hull_meV_per_atom": 2, "magnetic_order": "ferrimagnetic"}, "notes_on_the_results": {"notes": ["The isotopes' scattering is by Tamura's formula, with each atom's density of modes from our own sum over 16,666 wavevectors, in place of phono3py's widths. The Boltzmann equation's time includes two further solutions that were made as checks.", "The bulk crystal's conductivity isn't settled, since in the relaxation-time approximation it changes by 31% between a coarser mesh of phonons and this one. That goes for the figures that rest on it too, and the value in grains and the shares of the heat are only rough.", "The conductivity would be 12% higher without four-phonon scattering, and unchanged in the relaxation-time approximation.", "Our own correction for the longest sound waves, which phono3py's mesh samples poorly, gives 20% of the conductivity.", "The grains' walls are taken to scatter every phonon. The conductivity in grains includes 0.59 W/(m K) of tunnelling, which was calculated again with the walls' scattering added to the modes' widths.", "Tunnelling isn't calculated again for the mean values without four-phonon scattering and with one isotope of each element, but is held at 0.59 W/(m K).", "By the fitted force constants, the lowest optical mode at Γ is 85 cm⁻¹, with 64% of its kinetic energy on Cm, 16% on Mn and 11% on Cr; and the lowest mode of the waves that double the cell, at N, is 68 cm⁻¹, moving the atoms mostly across the wavevector, with 91% of its kinetic energy on Cm. A mode can be low because its atoms are heavy, so these shares needn't show which atom is held most loosely.", "A separate calculation of its harmonic spectrum, by frozen waves, found no imaginary mode at its own wavevectors."]}, "run_times": {"this_property": ["Drawing of randomly displaced supercells: 2 s on 4 vCPUs (AMD EPYC).", "r²SCAN+U single point, 54 runs (spin-polarised): from 86 s (60 atoms, 12 k-points) to 26 min (100 atoms, 9 k-points) on 16 vCPUs, summing to 7.3 h.", "PBEsol+U single point, 5 runs (20 atoms, spin-polarised): from 10 s (3×3×3 k-mesh, light settings) to 63 s (6×6×6 k-mesh) on 4 vCPUs (Intel Xeon), summing to 2.1 min.", "PBEsol+U search for the lowest filling of the orbitals, 2 runs (20 atoms, 3×3×3 k-mesh, spin-polarised, light settings): 11 to 28 s each on 4 vCPUs (Intel Xeon).", "PBEsol+U relaxation (20 atoms, 4×4×4 k-mesh, spin-polarised, 6 steps): 1.9 min on 4 vCPUs (Intel Xeon).", "PBEsol+U single point with band energies, 2 runs (20 atoms, 6×6×6 k-mesh, spin-polarised): 61 s (bands at 2 k-points) and 78 s (bands at 24 k-points) on 4 vCPUs (Intel Xeon).", "PBEsol+U DFPT permittivity and Born charges with their ground state (20 atoms, 5×5×5 k-mesh, spin-polarised): 2.9 min on 16 vCPUs (Intel Xeon).", "phono3py and FourPhonon, phonon Boltzmann transport with three-phonon scattering and randomly sampled four-phonon processes, after a fit of force constants to given forces (20 atoms, 343 three-phonon q-points): 3.1 min on 16 vCPUs (Intel Xeon).", "Together these used 119 vCPU-hours."]}}